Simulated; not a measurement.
{"formula": "MgGeO3", "space_group": "Cmcm", "property": "point defect", "of": {"defect": "interstitial H"}, "method": {"name": "DD-RSH-CAM supercell at one k-point, with the atoms held where r²SCAN left them after a search in PBEsol, and corrected for its size", "program": "VASP 6.6.1, with our DFT code for the band gap and the permittivities, and pydefect 0.10.1 for the correction", "known_error": "This sort of defect wasn't checked systematically, but donors' levels deeper than 0.1 eV were 0.4 eV from measured ones on average, and anion vacancies' 0.2 eV."}, "notes": ["Charges from +1 to −1 were calculated, in a supercell of 120 atoms whose images lie 10.9 Å apart. There, at one mean-value k-point, away from Γ, VASP relaxed twelve defect structures with PBEsol, and then, with r²SCAN, the best at each charge that the defect held. A relaxation stops, often at its first step in the second functional, once it is predicted to gain under 4 meV more in the first or 8 meV in the second, and that gain is counted. One that runs out of steps may have up to 50 meV left. The size correction (after Kumagai and Oba) uses a static permittivity of 11 to 36 by axis.", "Only its likeliest places were calculated, so a lower one may have been missed. Only the nearest neighbours are listed, so longer bonds may be left out.", "In our tests on nine oxides of Zn, Cd or main-group metals, DD-RSH-CAM's gap was always wider than the measured one, by 0.7 eV on average. So this gap may be too wide, and levels may lie nearer one edge or both than is given.", "The remaining notes are on the crystal's structure and ground state.", "The gap in r²SCAN is typically 20 to 30% too narrow, by our tests."], "caution": "Some of these results are doubtful; see the notes after them.", "values": {"host_band_gap_eV": 6.25, "stable_charges": [1, -1], "further_charges_may_be_stable": true, "transition_levels": [{"charges": "+1/-1", "above_valence_band_eV": 5.81, "below_conduction_band_eV": 0.43}]}, "structure": {"cell": {"a": 2.809, "b": 9.342, "c": 6.931}, "sites": [["Mg", "4c", 0, 0.26, 0.25], ["Ge", "4a", 0, 0, 0], ["O", "4c", 0, 0.9169, 0.25], ["O", "8f", 0, 0.3691, 0.5599]], "relaxed_in": "r²SCAN", "starting_structure": "a calculated one from the Materials Project"}, "ground_state": {"method": "r²SCAN", "program": "our DFT code", "energy_above_hull_meV_per_atom": 140, "magnetic_order": "none"}, "notes_on_the_results": {"notes": ["VASP then ran DD-RSH-CAM on three of the defect's structures and on the perfect cell, with the atoms held. Those are the states that were stable in r²SCAN or might become so, and the hybrid hasn't tested any other charge. The valence-band top is the perfect cell's highest level, moved by r²SCAN's step from its k-point to the true top, and the gap of 6.2 eV is DD-RSH-CAM's by our DFT code. DD-RSH-CAM's share of exact exchange falls from 100% at short range to 27% at long range, which is the inverse of the crystal's electronic permittivity, and is half way between at 0.3 Å.", "As the Fermi level rises through the gap, the defect's charge goes from +1 to −1. (+1/−1) lies 5.81 eV above the valence-band top and 0.43 eV below the conduction-band bottom. It takes more than one electron at once (negative U), and there the charge 0 lies 0.39 eV higher.", "Counting from the valence-band top, the study from r²SCAN's energies, in HSE06's gap of 4.7 eV, has (+1/0) at 4.55 eV. That puts (+1/0) 0.18 eV below HSE06's conduction-band bottom. That study's energy at a charge of 0 isn't plain r²SCAN's, whose self-interaction tends to spread a carrier. The trapped electron's energy is taken from its orbital, as calculated in the same structure without that carrier. Not all of that study's levels are settled.", "At a charge of +1, it has 2 O at 1.11 to 1.31 Å. At a charge of −1, it has 1 Ge at 1.47 Å and 1 Mg at 1.72 Å.", "At a charge of −1, DD-RSH-CAM leaves a force of 0.7 eV/Å, net of any in the perfect cell, on an atom, so that state might gain up to some tenths of an eV by relaxing.", "No starting structure put a second electron into the first one's distortion, so a state with two may lie lower than any here, which would deepen its level or add one.", "The remaining notes are on the crystal's structure and ground state.", "The crystal lies 140 meV per atom above another structure of this formula, a measured one (COD 9000963) in space group C2/c."]}, "run_times": {"this_property": ["Our DFT code, r²SCAN DFPT permittivity and Born charges with their ground state (10 atoms, 120 k-points, further k-points of its own for the field's response): 8 s on 16 vCPUs (AMD EPYC).", "Our DFT code, RPA@r²SCAN dielectric matrix at one q-point with its ground state (10 atoms, 6 k-points, 816 empty bands, 150 eV screening cutoff): 11 s on 4 vCPUs (AMD EPYC).", "Our DFT code, DD-RSH-CAM single point (10 atoms, 81 k-points): 13 s on 16 vCPUs (AMD EPYC).", "Our DFT code, DD-RSH-CAM's screened stand-in single point with band energies (10 atoms, 81 k-points, bands at 4 k-points): 46 s on 16 vCPUs (AMD EPYC).", "Our DFT code, r²SCAN single point (10 atoms, 120 k-points): 8 s on 4 vCPUs (AMD EPYC).", "Our DFT code, HSE06 single point with band energies (10 atoms, 81 k-points, bands at 4 k-points): 24 s on 16 vCPUs (AMD EPYC).", "Our DFT code, r²SCAN single point with band energies (10 atoms, 300 k-points, bands at 4 k-points): 18 s on 4 vCPUs (AMD EPYC).", "Our DFT code, r²SCAN DFPT Γ-point phonons, permittivity and Born charges with their ground state (10 atoms, 120 k-points, further k-points of its own for the field's response): 12 s on 16 vCPUs (AMD EPYC).", "pydefect, finite-size charge corrections, 18 runs: 2 to 3 s each on 4 vCPUs (AMD EPYC), summing to 42 s.", "Its runs, timed or not, include those on the perfect crystal, and the semilocal search for the defect's structures."]}}